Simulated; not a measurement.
{"formula": "TaV2Sb", "space_group": "Ama2", "property": "magnetocrystalline anisotropy and orbital moments", "method": {"name": "r²SCAN with spin–orbit coupling, in the projected form, by second variation, summed by tetrahedra, without the spins' canting", "program": "dft", "known_error": "On 20 ferromagnetic metals in our tests, given their measured structures and orders, it had the measured easy direction for 16 and the anisotropy constant within a factor of two for 10, but another order can reverse its sign. r²SCAN has no unique form for spins that can tilt. On 60 random magnets with small cells, in the DFT code but with smearing, older PAW data and coarser k-meshes, the spin–orbit part in its multicollinear form, which we trust less, differed from the projected form's by a median of 21%, and had the other sign for 6."}, "notes": ["With so heavy an element, second variation can be a third off a self-consistent result.", "The anisotropy is for 0 K, and includes the dipolar energy. We haven't tested the orbital moments against measurements."], "caution": "The crystal's structure or ground state is in some doubt; see the notes after the results.", "structure": {"cell": {"a": 5.017, "b": 7.118, "c": 7.189}, "sites": [["Ta", "4b", 0.25, 0.1227, 0], ["V", "4a", 0, 0, 0.3627], ["V", "4b", 0.25, 0.3694, 0.2542], ["Sb", "4b", 0.25, 0.2354, 0.6214]], "relaxed_in": "r²SCAN", "starting_structure": "a calculated one from the Open Quantum Materials Database"}, "values": {"anisotropy_constant_MJ_per_m3": 0.036, "anisotropy_energy_meV_per_magnetic_atom": 0.015, "easy_axis": "b", "hard_axis": "c", "direction_is_clear_of_the_k_point_error": false, "orbital_moments_μB": {"spins along b": {"V1": -0.016}, "spins along a": {"V1": -0.015}}}, "ground_state": {"method": "r²SCAN", "program": "dft", "energy_above_hull_meV_per_atom": 35, "magnetic_order": "antiferromagnetic", "kind_of_order_is_decided_in_this_method": false}, "notes_on_the_results": {"notes": ["In the calculated order, spins are opposed in all of the V1–V1 pairs at 2.51 Å. An element's sites are numbered as they come in the structure. The real crystal's pattern can be another.", "Spin–orbit coupling is added to the collinear state by second variation. In r²SCAN the spin moments within atomic spheres are V1 ±0.44 μB.", "The easiest direction comes out as b. Spins along a cost 0.0146 meV per magnetic atom more, and along c, the hardest, 0.0324. The barrier between the first two is K = 0.036 MJ/m³, to within about 0.061 from the k-points and how they are summed. K is too near its error, so which direction is easier isn't settled.", "In meV per magnetic atom, the energy along a less that along b is made of +0.0145 from spin–orbit coupling in second variation with smearing, −0.0020 from removing the smearing and +0.0021 from the dipolar fields between the atoms (without a sample's shape). Half the change in each element's spin–orbit energy is Ta +0.0163, V −0.0049, Sb +0.0037. That splits what two elements cause together equally between them, and would add up to the first part if second order were exact.", "Orbital moments are means over a site's atoms, projected on orthogonalised (Löwdin) atomic orbitals, in second variation, and positive where parallel to the atom's spin.", "The dipolar part is summed over the spin density of the run without spin–orbit coupling. It leaves out each atom's field on itself, taking an atom to be all the points that lie nearest to it. With touching spheres as the atoms, it would be +0.0023 meV per magnetic atom, in place of +0.0021.", "In its projected form, r²SCAN sees the spin density only along the direction that is being tested, so a tilt of the spins away from that direction has no exchange field. Symmetry lets the spins cant when they lie along some of these directions. The projected form leaves out the energy of that canting, which can exceed the whole anisotropy, and reverse its sign.", "The finest k-mesh has 2,304 points. The directions' energies are summed on it by tetrahedra, which have no smearing but converge more slowly with the k-mesh. The density, the spin and orbital moments and the elements' shares have a Gaussian smearing of 0.1 eV. The PAW data and the cutoff, of 429 eV, are the defaults of the DFT code.", "The remaining notes are on the crystal's structure and ground state.", "The magnetic order is undecided, since the lowest states are too close to rank with confidence. DFT often gives a metal weak moments that the real one lacks, so this one's may not be real."]}, "run_times": {"this_property": ["r²SCAN single point (8 atoms, 288 k-points, spin-polarised): 1.8 min on 4 vCPUs (Intel Xeon).", "NumPy and SciPy, dipolar sum over the spin density: 6 s on 4 vCPUs (Intel Xeon).", "r²SCAN single point with force-theorem magnetic anisotropy, continued from the converged state (8 atoms, 288 k-points, 2,304-point k-mesh for the non-self-consistent bands, spin-polarised): 16 min on 4 vCPUs (Intel Xeon).", "Together these used 70 vCPU-minutes."]}}